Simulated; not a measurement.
{"formula": "Y2Ni4Ga3Al", "space_group": "P-4m2", "property": "relaxed structure and formation energy", "method": {"name": "r²SCAN", "program": "dft", "known_error": "On magnetic metals in our tests, it missed measured formation enthalpies by 0.08 eV per atom and volumes by 2% on average. Its competing phases and elements may have used any of our builds. Put on one zero, their energies agreed within 0.13 meV per atom in nine of ten, but about one magnetic run in fifty ended in another state."}, "notes": ["A learned potential took the relaxation's first steps, and DFT finished it. No distortion of lower symmetry was looked for, except any that an order of spins or orbitals brings, so the crystal may be unstable against one.", "The hull is built from a list of measured and predicted phases of these elements, in the same method. Most of those were relaxed by a learned potential and then loosely by DFT, which in a few left the potential's cell as it was.", "In our tests the cohesive energies of 22 transition metals missed by 0.4 eV per atom on average, and a compound carries its elements' errors in proportion.", "The states at the Fermi level are averaged over about 0.1 eV.", "A label such as Ni1 counts that element's sites, in the structure's order.", "Our list of phases has no other structure of this formula, so none was compared."], "caution": "Some of these results are doubtful; see the notes after them.", "structure": {"cell": {"a": 4.011, "c": 9.963}, "sites": [["Y", "2g", 0, 0.5, 0.2473], ["Ni", "1a", 0, 0, 0], ["Ni", "1b", 0.5, 0.5, 0], ["Ni", "2g", 0, 0.5, 0.6355], ["Ga", "1c", 0.5, 0.5, 0.5], ["Ga", "2g", 0, 0.5, 0.8725], ["Al", "1d", 0, 0, 0.5]], "relaxed_in": "r²SCAN", "before_relaxation": {"source": "a calculated one from the Alexandria database", "space_group": "P-4m2", "cell": {"a": 3.947, "c": 10.521}, "sites": [["Y", "2g", 0, 0.5, 0.2532], ["Ni", "1a", 0, 0, 0], ["Ni", "1b", 0.5, 0.5, 0], ["Ni", "2g", 0, 0.5, 0.6385], ["Ga", "1c", 0.5, 0.5, 0.5], ["Ga", "2g", 0, 0.5, 0.8685], ["Al", "1d", 0, 0, 0.5]]}}, "values": {"formation_energy_eV_per_atom": -0.607, "energy_above_hull_meV_per_atom": 37, "cohesive_energy_eV_per_atom": 4.5, "band_gap_eV": 0.0, "states_at_fermi_level_per_eV_per_atom": 0.71, "unenhanced_sommerfeld_coefficient_mJ_per_K2_per_mol_of_atoms": 1.68, "density_g_per_cm3": 6.72, "volume_Å3_per_atom": 16.03, "magnetic_order": "antiferromagnetic", "kind_of_order_is_decided_in_this_method": false, "net_moment_μB_per_formula_unit": 0.0, "dimensions_of_bonding": 3, "is_polar": false, "nearest_neighbours_Å": {"Ni–Ga": 2.36, "Ni–Al": 2.42, "Y–Ni": 3.07}, "neighbours": {"Y": "8 Ni (4 at 3.07 and 4 at 3.18 Å), 6 Ga (4 at 3.08 and 2 at 3.22 Å) and 2 Al at 3.22 Å", "Ni1 and Ni2": "4 Ga at 2.37 Å, 4 Ni at 2.84 Å and 4 Y at 3.18 Å [distorted cuboctahedron]", "Ni3": "3 Ga (1 at 2.36 and 2 at 2.42 Å), 2 Al at 2.42 Å and 4 Y at 3.07 Å", "Ga1": "4 Ni at 2.42 Å, 4 Al at 2.84 Å and 4 Y at 3.22 Å [distorted cuboctahedron]", "Ga2": "5 Ni (1 at 2.36 and 4 at 2.37 Å) and 4 Y at 3.08 Å", "Al": "4 Ni at 2.42 Å, 4 Ga at 2.84 Å and 4 Y at 3.22 Å [distorted cuboctahedron]"}, "shortest_distances_of_other_pairs_Å": {"Ga–Ga": 3.81}, "lowest_mixture_of_other_formulas": [{"formula": "YNiGa", "space_group": "Pnma", "share_of_atoms": 0.3, "formation_energy_eV_per_atom": -0.658, "structure_is_from": "the Materials Project"}, {"formula": "YNi3Ga2", "space_group": "P-62m", "share_of_atoms": 0.3, "formation_energy_eV_per_atom": -0.566, "structure_is_by_analogy": true}, {"formula": "NiAl", "space_group": "Pm-3m", "share_of_atoms": 0.2, "formation_energy_eV_per_atom": -0.676, "structure_is_from": "the Materials Project"}, {"formula": "YNiGa2", "space_group": "Cmmm", "share_of_atoms": 0.2, "formation_energy_eV_per_atom": -0.708, "structure_is_by_analogy": true}], "energy_above_that_mixture_meV_per_atom": 37}, "notes_on_the_results": {"notes": ["The formation energy is relative to hcp Y (ferromagnetic in r²SCAN, unlike the real metal; the moments lower that metal by about 40 meV per Y atom), ferromagnetic fcc Ni, α-Ga and fcc Al.", "The YNi₃Ga₂ in the mixture lies 14 meV per atom below a measured form, which is in space group P6/mmm (COD 1523637).", "The YNiGa₂ in the mixture lies 14 meV per atom below a measured form, which is in space group Cmcm (COD 1523101).", "The magnetic order is undecided, since the lowest states are too close to rank with confidence. DFT often gives a metal weak moments that the real one lacks, so this one's may not be real."]}, "run_times": {"relaxation_and_ground_state": ["The learned potential PET-OMat, first guess at the structure, which DFT may not use (10 atoms): 11 s on 4 vCPUs (AMD EPYC).", "r²SCAN single point, 8 runs: from 11 s (10 atoms, 196 k-points, light settings) to 82 s (20 atoms, 98 k-points, spin-polarised, light settings) on 4 vCPUs (AMD EPYC), summing to 4.3 min.", "r²SCAN single point, 5 runs (spin-polarised): from 19 s (10 atoms, 576 k-points) to 52 s (20 atoms, 108 k-points, light settings) on 16 vCPUs (AMD EPYC), summing to 3.2 min.", "r²SCAN relaxation (10 atoms, 256 k-points, spin-polarised, 6 steps): 22 s on 16 vCPUs (AMD EPYC).", "r²SCAN single point (10 atoms, 196 k-points, spin-polarised, light settings): 2.2 min on 4 vCPUs (AMD EPYC).", "r²SCAN single point, 2 runs (20 atoms, spin-polarised, light settings): 92 s (108 k-points) and 93 s (128 k-points) on 16 vCPUs (AMD EPYC).", "r²SCAN single point with band energies (20 atoms, 288 k-points, bands at 96 k-points, spin-polarised): 62 s on 16 vCPUs (AMD EPYC).", "Together these used 2.5 vCPU-hours."]}}